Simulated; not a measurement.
{"formula": "TaO2", "space_group": "I4_1/a", "property": "band gap", "method": {"name": "HSE06, without phonons or spin–orbit coupling, but for the values that name the coupling", "program": "dft", "known_error": "In our tests on 150 semiconductors to which it gave 1 to 4 eV, HSE06 missed the measured gap by 0.3 eV on average, and was up to about 1 eV too narrow in ionic ones."}, "notes": ["HSE06's band edges were sought on its k-mesh, at points where the ground state's bands lie at or near their edges, and where its own levels pointed to a narrower gap. So a place that symmetry doesn't fix is usually taken from those bands, and is only rough.", "The change that spin–orbit coupling makes to the gap is from HSE06 made self-consistent with it.", "In our tests on 16 gaps under 4 eV, HSE06 with the coupling was 0.2 eV narrower than measured on average, and it can be 1 eV narrower in an ionic crystal.", "Coordinates of k are in the reciprocal axes of the conventional cell."], "values": {"band_gap_eV": 1.37, "gap_type": "indirect", "valence_top_at": "near k = (0, 0, 0.56)", "conduction_bottom_at": "zone-boundary point k = (1, 0, 0)", "least_direct_gap_eV": 1.6, "least_direct_gap_at": "near k = (0.5, 0, 0.17)", "band_gap_with_spin_orbit_eV": 1.32, "least_direct_gap_with_spin_orbit_eV": 1.58}, "measured": ["Measured on TaO2 (P42/mnm): band gap 0.3 eV (film, spectroscopic ellipsometry)."], "structure": {"origin_choice": 2, "cell": {"a": 13.748, "c": 5.946}, "sites": [["Ta", "16f", 0.1152, 0.1244, 0.4745], ["Ta", "16f", 0.1252, 0.3834, 0.2236], ["O", "16f", 0.0121, 0.3742, 0.9901], ["O", "16f", 0.0263, 0.3756, 0.503], ["O", "16f", 0.1249, 0.0246, 0.7488], ["O", "16f", 0.125, 0.012, 0.2574]], "relaxed_in": "r²SCAN", "starting_structure": "a calculated one from the Open Quantum Materials Database"}, "ground_state": {"method": "r²SCAN", "program": "dft", "energy_above_hull_meV_per_atom": 44, "band_gap_eV": 0.69, "band_gap_with_spin_orbit_eV": 0.67, "magnetic_order": "none"}, "run_times": {"this_property": ["HSE06 single point with band energies, 2 runs (48 atoms, bands at 4 k-points): 61 s (3×3×3 k-mesh) and 70 s (24 k-points) on 32 vCPUs (AMD EPYC).", "HSE06+SOC single point with band energies (48 atoms, 3×3×3 k-mesh, bands at 4 k-points): 33 min on 16 vCPUs (Intel Xeon).", "Together these used 10 vCPU-hours."]}}